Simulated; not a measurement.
{"formula": "BaIn2Sn8", "space_group": "C2/m", "property": "relaxed structure and formation energy", "method": {"name": "r²SCAN", "program": "dft", "known_error": "On alloys and other crystals with few anions or none in our tests, it missed measured formation enthalpies by 0.05 eV per atom and volumes by 1.5% on average. Its competing phases and elements may have used any of our builds. Put on one zero, their energies agreed within 0.13 meV per atom in nine of ten, but about one magnetic run in fifty ended in another state."}, "notes": ["The values with spin–orbit coupling rest on a further run, with no atom moved. All the others leave it out.", "The hull is built from a list of measured and predicted phases of these elements, in the same method. Most of those were relaxed by a learned potential and then loosely by DFT, which in a few left the potential's cell as it was.", "The states at the Fermi level are averaged over about 0.1 eV.", "A label such as Sn1 counts that element's sites, in the structure's order.", "The formation energy is relative to bcc Ba, tetragonal In and grey Sn.", "Our list of phases has no other structure of this formula, so none was compared.", "r²SCAN puts grey tin, the reference for Sn, about 0.1 eV per atom too far below white tin, the metal (against the real difference in Mehl et al., arXiv:2010.07168). So a metal's formation energy can be about 0.1 eV too high for each Sn atom, as our fit to measured intermetallics also finds, with a wide scatter. That changes its energy above the hull only where elemental Sn is a competing phase."], "caution": "Some of these results are doubtful; see the notes after them.", "structure": {"cell": {"a": 8.247, "b": 7.07, "c": 11.622, "beta": 98.29}, "sites": [["Ba", "2a", 0, 0, 0], ["In", "4i", 0.3726, 0, 0.5812], ["Sn", "4i", 0.0892, 0, 0.3753], ["Sn", "4i", 0.4466, 0, 0.8741], ["Sn", "8j", 0.1796, 0.2591, 0.7525]], "relaxed_in": "r²SCAN", "before_relaxation": {"source": "a calculated one from the Alexandria database", "space_group": "C2/m", "cell": {"a": 6.931, "b": 6.666, "c": 14.7, "beta": 96.5}, "sites": [["Ba", "2a", 0, 0, 0], ["In", "4i", 0.3933, 0, 0.5881], ["Sn", "4i", 0.0988, 0, 0.4031], ["Sn", "4i", 0.4669, 0, 0.8971], ["Sn", "8j", 0.1874, 0.2526, 0.7575]]}}, "values": {"formation_energy_eV_per_atom": -0.07, "energy_above_hull_meV_per_atom": 142, "cohesive_energy_eV_per_atom": 3.06, "band_gap_eV": 0.0, "states_at_fermi_level_per_eV_per_atom": 0.41, "unenhanced_sommerfeld_coefficient_mJ_per_K2_per_mol_of_atoms": 0.98, "density_g_per_cm3": 6.52, "volume_Å3_per_atom": 30.48, "magnetic_order": "none", "formation_energy_with_spin_orbit_eV_per_atom": -0.068, "band_gap_with_spin_orbit_eV": 0.0, "states_at_fermi_level_with_spin_orbit_per_eV_per_atom": 0.42, "dimensions_of_bonding": 3, "is_polar": false, "nearest_neighbours_Å": {"Sn–Sn": 2.93, "In–In": 3.02, "Ba–Sn": 3.83}, "neighbours": {"Ba": "16 Sn at 3.83 to 4.32 Å [2 more Sn at 4.59 Å]", "In": "1 In at 3.02 Å and 8 Sn at 3.09 to 3.58 Å", "Sn1": "5 Sn (4 at 3.09 and 1 at 3.43 Å), 4 In (1 at 3.09, 2 at 3.58 and 1 at 3.91 Å) and 1 Ba at 4.32 Å", "Sn2": "5 Sn (1 at 2.93, 2 at 3.05 and 2 at 3.06 Å), 1 In at 3.37 Å and 3 Ba (2 at 3.83 and 1 at 4.15 Å) [1 more Ba at 4.59 Å]", "Sn3": "6 Sn at 3.05 to 3.66 Å, 2 In at 3.28 and 3.44 Å and 2 Ba at 3.88 and 4.00 Å"}, "lowest_mixture_of_other_formulas": [{"formula": "Sn", "share_of_atoms": 0.636}, {"formula": "BaIn4", "space_group": "I4/mmm", "share_of_atoms": 0.227, "formation_energy_eV_per_atom": -0.513, "structure_is_from": "the Materials Project"}, {"formula": "BaSn2", "space_group": "P-3m1", "share_of_atoms": 0.136, "formation_energy_eV_per_atom": -0.696, "structure_is_from": "the Materials Project"}], "energy_above_that_mixture_meV_per_atom": 142}, "notes_on_the_results": {"notes": ["DFT reaches this structure both by itself and after a learned potential has taken the relaxation's first steps. No distortion of lower symmetry was looked for, except any that an order of spins or orbitals brings, so the crystal may be unstable against one.", "The crystal's relaxation moved far from the starting structure.", "No moments survive from a start with parallel spins."]}, "run_times": {"relaxation_and_ground_state": ["The learned potential PET-MAD, first guess at the structure, which DFT may not use (11 atoms): 19 s on 4 vCPUs (Intel Xeon).", "r²SCAN single point, 3 runs (11 atoms): from 11 s (120 k-points, light settings) to 43 s (30 k-points, spin-polarised) on 4 vCPUs, summing to 88 s.", "r²SCAN single point, 2 runs (11 atoms): 9 s (120 k-points, spin-polarised, light settings) and 11 s (300 k-points) on 16 vCPUs (AMD EPYC).", "r²SCAN relaxation, 5 runs (11 atoms): from 11 s (120 k-points, 2 steps) to 37 s (120 k-points, 17 steps) on 16 vCPUs (AMD EPYC), summing to 1.8 min.", "r²SCAN single point with band energies (11 atoms, 147 k-points, bands at 196 k-points): 15 s on 16 vCPUs (AMD EPYC).", "r²SCAN single point with density of states (11 atoms, 64 k-points, 512-point k-mesh for the density of states): 14 s on 16 vCPUs (AMD EPYC).", "r²SCAN+SOC single point with density of states (11 atoms, 64 k-points, 512-point k-mesh for the density of states): 50 s on 16 vCPUs (AMD EPYC).", "Together these used 62 vCPU-minutes."]}}